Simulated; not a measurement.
{"formula": "Y2AgAu", "space_group": "Fm-3m", "property": "orbital make-up of the electronic states", "method": {"name": "r²SCAN, with Löwdin's projections of the states", "program": "our DFT code", "known_error": "In our tests on 61 crystals, our DFT code and VASP agreed within 0.05 eV on a centre and 1 point on a share nine times in ten, but another choice of orbitals often changes a share by 10 to 60% of itself, and typically moves a centre by 0.1 eV, or by 0.3 for an early metal's d and 0.7 for a metal's p."}, "notes": ["Our DFT code projects the states on free atoms' orbitals, made orthogonal by Löwdin's method, and our own script averages over energy, so counts and shares are approximate.", "A shell's centre is the mean energy of the middle 80% of its filled states, over all its element's atoms, and its marks are the means around their 10% and 90% points. Its count includes its share of the bonds, so a formally empty shell has one too.", "Energies are from the Fermi level, and states are counted down to −12 eV, or −17 for Y 4d. A shell may have gaps between its marks, so its centre is a mean and needn't be a level. Weight in a distant band can pull a mark far out, and the centre too.", "Densities of states are of both spins, and are converged to about 5%, except beside narrow peaks and in dips. Those at the Fermi level are averaged over about 0.1 eV, so beside a steep edge they take in its tail.", "The rest of the states lies in shells that aren't named, such as most elements' outer s, or in no orbital, as between the atoms. Most metals' empty p shells aren't projected on, so their neighbours' counts and shares take in part of that weight.", "The d shell of Y is wide enough to take in part of the neighbours' states, so its weight in the filled states and at the Fermi level can be too high.", "These states are calculated without spin–orbit coupling, which would split Au 5d."], "structure": {"cell": {"a": 7.201}, "sites": [["Y", "8c", 0.25, 0.25, 0.25], ["Ag", "4a", 0, 0, 0], ["Au", "4b", 0.5, 0.5, 0.5]], "relaxed_in": "r²SCAN", "starting_structure": "a calculated one from the Alexandria database"}, "values": {"filled_shells": {"Y 4d": {"electrons_per_atom": 2.1, "centre_eV": -2.27, "lower_mark_eV": -5.5, "upper_mark_eV": -0.3}, "Ag 4d": {"electrons_per_atom": 9.7, "centre_eV": -5.32, "lower_mark_eV": -5.7, "upper_mark_eV": -4.6}, "Au 5d": {"electrons_per_atom": 9.6, "centre_eV": -5.01, "lower_mark_eV": -5.5, "upper_mark_eV": -4.3}}, "states_at_the_fermi_level_per_eV_per_atom": 0.55, "mean_states_per_eV_per_atom_in_ranges_from_the_fermi_level": {"−1.5 to 0 eV": 0.58, "−0.3 to 0 eV": 0.54, "0 to 0.3 eV": 0.57, "0 to 1.5 eV": 0.8}, "shares_at_the_fermi_level_percent": {"Y 4d": 64, "Au 5d": 4, "Ag 4d": 2, "the rest": 30}, "states_at_the_fermi_level_per_eV_per_atom_of_its_element": {"Y 4d": 0.71, "Ag 4d": 0.052, "Au 5d": 0.081}}, "ground_state": {"method": "r²SCAN", "program": "our DFT code", "energy_above_hull_meV_per_atom": 13, "magnetic_order": "none"}, "notes_on_the_results": {"notes": ["Within 1.5 eV of the Fermi level the density of states, per eV and atom and averaged over about 0.1 eV, is highest (2.04) at +0.80 eV. It stays above half of that from +0.63 to +0.93 eV. Within 1.5 eV of the Fermi level it is lowest (0.12) at +1.10 eV."]}, "run_times": {"this_property": ["Our DFT code, r²SCAN single point with density of states (4 atoms, 9×9×9 k-mesh, 16×16×16 k-mesh for the density of states): 14 s on 4 vCPUs (AMD EPYC)."]}}